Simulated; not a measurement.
{"material": "amorphous SiO₂/largely crystalline HfO₂ with an oxide layer of 75% Nb and 25% Zr", "family": "dipole layers between amorphous silica and largely crystalline hafnia", "design": {"dopant": "Nb", "codopant": "Zr", "share": 25}, "added_cations_1e14_per_cm2": {"Nb": 5.44, "Zr": 1.81}, "method": "Learned potentials made this structure. NEP89 quenched the two films, and PET-MAD relaxed them, and then, with every mass set to 25 u, melted the middle of the stack at 5000 K, held it at 3200 K for 4.5 ps, cooled it to 1400 K in 9 ps and then to 100 K, and relaxed it. r²SCAN at 500 eV (PAW, Γ point, dipole correction) then relaxed it for up to 12 steps, towards 0.12 eV/Å. Atoms tagged 0 stayed where the potentials put them, and those tagged 2 moved as one body. The undoped stacks' and crystalline oxides' values were calculated beforehand in the DFT code, with the same PAW files. A threshold shift is the vacuum step of a blank, which is the same stack with a layer of HfO₂, less this stack's.", "check_against_measurements": "This method missed its check: for six elements, differences between mean shifts were 0.32 V off, where 0.25 was allowed and predicting no change gives 0.44. That supports a large change's direction, and not its size. The other quantities are unchecked. No measured shift was compared for Nb. No measured shift was compared for Zr.", "limits": "There is no silicon channel, gate metal or fixed charge, and the layer was put at the interface by hand. The potentials have no explicit long-range electrostatics. PET-MAD's energies favour large dipoles more than r²SCAN's do, so it probably exaggerates differences between layers. The slab's free faces can set its gap. The melt's height is fixed by an assumed volume for each oxide, which the added thickness mostly repeats.", "note": "This is one small glass. Its step scatters from glass to glass by 0.6 to 1.2 V, depending on the layer, so only the mean of many is a prediction. A state's shares are as the DFT code divides it among the atoms, and another division would give other shares.", "zero_of_the_shifts": "The blank only adds HfO₂ to HfO₂, which should shift nothing, yet its vacuum step lies 0.26 ± 0.05 V from that of the stack with no layer, for an unknown cause. So the zero of these shifts is unsure by about that much, and those from the blank were mostly more negative than the measured ones. This layer's mean shift is negative from the blank and positive from the stack with no layer, so the calculation doesn't show which way it moves a threshold.", "threshold_shift_of_all_cells_V": {"mean": -0.156, "standard_error": 0.06, "cells": 126, "mean_from_the_stack_with_no_layer": 0.112}, "r2SCAN": {"vacuum_step_hafnia_less_silica_eV": -0.551, "slab_gap_eV": 2.629, "highest_filled_state_shares": {"O": 0.95, "Si": 0.0, "Hf": 0.05, "Nb": 0.0, "Zr": 0.0}, "lowest_empty_state_shares": {"O": 0.34, "Si": 0.01, "Hf": 0.02, "Nb": 0.62, "Zr": 0.0}, "threshold_shift_V": -1.094, "largest_force_left_eV_per_angstrom": 0.115, "dopants": {"Nb": {"effective_coordination_number": 4.64, "oxygen_bond_angstrom": 1.928, "share_of_its_oxygens_on_Si": 0.31, "share_of_its_oxygens_on_Hf": 0.58}, "Zr": {"effective_coordination_number": 6.06, "oxygen_bond_angstrom": 2.145, "share_of_its_oxygens_on_Si": 0.0, "share_of_its_oxygens_on_Hf": 0.79}}, "Si_O_Si_bridges": 42, "oxygens_on_one_Si": 12, "O_O_bonds": 0}, "structure_from_the_learned_potentials": {"cell_angstrom": [10.5, 10.5, 29.0], "elements": "O Si Si O O Si Si O O Si O O Si O O O O O Si O O O O O O O O O Si O O Si O O O Si Si O O O Si O O O Si O O Si O O Si Si Si O Si O O O O Si O O Si Si Si O Si Si O O O O O O Hf O Hf Hf O O O O Hf Hf O Hf O O O O O O Hf Hf O O Hf Hf O O Hf O O Hf Hf O O O O Hf Hf O O Hf O O Hf O O O O O Hf O O Hf O Hf O Hf O O O O Hf O O O Hf O O O O Hf O O O Nb Nb O O O Zr O O O Nb Zr Nb O Nb O O Nb O O O O O O O", "tags": "011101000001011010001111010101010000000011110111101000111001010111011001112211222121221112221211221122122221111211211122121212111222221211221121111111111111111111111111111", "positions_angstrom": [[0.079, 10.281, 7.436], [5.45, 2.947, 13.222], [6.541, 5.776, 10.458], [1.316, 3.914, 9.658], [1.404, 2.57, 7.233], [6.682, 3.149, 8.874], [5.028, 10.358, 6.801], [2.867, 2.865, 5.122], [10.083, 4.404, 7.456], [9.795, 4.608, 5.845], [2.537, 8.238, 8.205], [6.192, 4.647, 9.34], [1.362, 2.436, 5.611], [8.274, 7.989, 11.424], [9.305, 2.554, 11.855], [9.0, 10.304, 5.277], [6.809, 7.181, 9.667], [5.268, 10.115, 8.38], [1.043, 3.939, 8.032], [8.203, 4.44, 5.494], [8.512, 9.238, 9.001], [5.366, 5.972, 11.536], [1.333, 1.624, 11.599], [2.033, 9.516, 11.486], [4.459, 1.349, 6.497], [10.009, 10.342, 11.861], [0.972, 0.906, 5.221], [5.805, 1.902, 9.428], [0.024, 10.211, 5.799], [2.979, 10.166, 13.713], [4.045, 9.175, 6.268], [8.012, 3.403, 11.333], [6.815, 3.069, 7.277], [0.403, 8.743, 5.278], [2.076, 5.134, 7.638], [9.358, 0.05, 8.489], [3.682, 5.298, 7.86], [0.218, 3.483, 5.084], [10.279, 6.094, 5.395], [7.656, 1.917, 5.158], [4.107, 5.612, 12.528], [0.143, 7.882, 12.503], [7.994, 7.715, 14.127], [1.251, 2.174, 14.621], [0.621, 7.326, 6.018], [2.784, 4.985, 11.749], [6.598, 2.974, 12.053], [5.48, 0.349, 9.802], [6.557, 9.855, 10.533], [2.228, 7.192, 5.807], [5.838, 4.927, 16.573], [4.264, 2.882, 5.968], [7.805, 0.562, 6.022], [8.265, 0.832, 7.568], [10.257, 1.336, 11.232], [8.044, 3.055, 9.752], [3.699, 5.322, 9.463], [6.435, 10.212, 6.018], [4.238, 3.925, 7.226], [0.488, 9.094, 11.458], [4.31, 6.599, 7.106], [1.394, 6.5, 9.952], [3.308, 7.849, 6.816], [2.263, 5.159, 10.234], [1.141, 7.722, 8.893], [9.921, 1.061, 9.646], [7.058, 3.302, 5.706], [7.527, 8.606, 10.12], [0.336, 8.736, 9.867], [5.545, 3.432, 5.089], [0.199, 7.421, 7.602], [4.675, 2.046, 18.149], [9.902, 7.656, 20.185], [2.677, 9.322, 16.283], [4.41, 3.876, 22.39], [0.528, 3.879, 23.864], [5.776, 9.163, 19.797], [3.53, 8.373, 14.67], [5.825, 5.631, 21.907], [3.296, 5.626, 22.102], [2.97, 0.374, 23.913], [8.115, 5.571, 18.48], [7.073, 2.125, 23.49], [3.595, 7.402, 18.149], [8.547, 5.626, 22.102], [7.074, 9.124, 23.491], [2.283, 2.664, 17.027], [6.914, 3.734, 16.85], [6.617, 0.271, 16.368], [8.219, 7.374, 23.914], [5.779, 3.879, 23.862], [5.823, 2.129, 21.905], [0.63, 2.104, 19.843], [1.825, 9.123, 23.492], [10.082, 9.239, 15.26], [9.763, 3.636, 20.13], [1.824, 5.625, 23.493], [4.411, 7.376, 22.392], [1.929, 0.475, 19.317], [1.864, 8.323, 18.544], [1.824, 2.125, 23.49], [0.528, 0.378, 23.864], [9.916, 1.954, 18.17], [9.662, 3.876, 22.39], [9.66, 7.377, 22.391], [0.528, 7.38, 23.866], [0.574, 2.13, 21.907], [4.718, 4.405, 13.466], [9.988, 0.375, 20.347], [8.785, 7.443, 18.54], [6.31, 5.617, 19.827], [3.297, 9.125, 22.102], [7.625, 8.528, 17.174], [6.465, 7.956, 15.622], [8.22, 0.374, 23.913], [10.197, 6.911, 16.998], [3.366, 3.935, 18.367], [4.506, 4.01, 16.235], [2.969, 7.372, 23.915], [3.296, 2.127, 22.101], [5.389, 8.923, 14.341], [8.546, 9.126, 22.102], [3.017, 2.977, 15.089], [2.97, 3.875, 23.916], [5.335, 5.548, 18.035], [9.66, 0.376, 22.389], [4.883, 0.442, 20.362], [5.877, 2.159, 19.809], [7.179, 3.768, 19.949], [4.409, 0.376, 22.39], [5.778, 0.38, 23.863], [0.575, 5.63, 21.908], [8.546, 2.127, 22.1], [5.778, 7.379, 23.866], [0.644, 9.293, 19.826], [0.575, 9.129, 21.906], [3.632, 6.859, 13.364], [7.381, 10.158, 19.318], [7.075, 5.625, 23.492], [5.825, 9.129, 21.908], [4.56, 7.288, 20.025], [4.694, 3.89, 20.117], [8.22, 3.875, 23.915], [8.606, 3.596, 18.466], [7.292, 1.891, 18.244], [4.444, 9.424, 18.279], [7.103, 7.48, 19.789], [0.2, 2.018, 16.211], [5.894, 1.946, 16.422], [4.228, 0.433, 10.822], [4.544, 7.515, 16.323], [9.89, 5.69, 14.057], [8.297, 0.126, 17.61], [7.908, 5.136, 11.386], [1.039, 0.396, 16.803], [6.489, 5.956, 15.551], [2.892, 0.596, 12.167], [3.058, 0.4, 17.576], [0.483, 5.637, 15.635], [1.988, 4.719, 15.094], [9.015, 6.991, 12.897], [4.031, 2.11, 13.074], [10.203, 4.054, 16.583], [0.694, 8.76, 16.483], [2.63, 5.685, 17.927], [1.567, 7.301, 15.372], [9.918, 9.296, 18.099], [4.135, 1.324, 15.848], [9.068, 1.326, 15.873], [6.181, 2.475, 14.57], [2.094, 3.362, 19.659]]}, "structure_after_r2SCAN": {"cell_angstrom": [10.5, 10.5, 29.0], "elements": "O Si Si O O Si Si O O Si O O Si O O O O O Si O O O O O O O O O Si O O Si O O O Si Si O O O Si O O O Si O O Si O O Si Si Si O Si O O O O Si O O Si Si Si O Si Si O O O O O O Hf O Hf Hf O O O O Hf Hf O Hf O O O O O O Hf Hf O O Hf Hf O O Hf O O Hf Hf O O O O Hf Hf O O Hf O O Hf O O O O O Hf O O Hf O Hf O Hf O O O O Hf O O O Hf O O O O Hf O O O Nb Nb O O O Zr O O O Nb Zr Nb O Nb O O Nb O O O O O O O", "tags": "011101000001011010001111010101010000000011110111101000111001010111011001112211222121221112221211221122122221111211211122121212111222221211221121111111111111111111111111111", "positions_angstrom": [[0.079, 10.281, 7.436], [5.642, 3.026, 13.11], [6.639, 5.775, 10.405], [1.325, 3.936, 9.66], [1.404, 2.57, 7.233], [6.735, 3.159, 8.861], [5.028, 10.358, 6.801], [2.867, 2.865, 5.122], [10.083, 4.404, 7.456], [9.795, 4.608, 5.845], [2.537, 8.238, 8.205], [6.234, 4.658, 9.288], [1.362, 2.436, 5.611], [8.342, 8.044, 11.486], [9.422, 2.645, 11.766], [9.0, 10.304, 5.277], [6.904, 7.201, 9.662], [5.268, 10.115, 8.38], [1.043, 3.939, 8.032], [8.203, 4.44, 5.494], [8.554, 9.244, 9.03], [5.448, 5.971, 11.46], [1.426, 1.734, 11.537], [2.161, 9.663, 11.397], [4.459, 1.349, 6.497], [10.12, 10.441, 11.833], [0.972, 0.906, 5.221], [5.898, 1.894, 9.41], [0.024, 10.211, 5.799], [3.11, 10.262, 13.654], [4.045, 9.175, 6.268], [8.133, 3.464, 11.211], [6.815, 3.069, 7.277], [0.403, 8.743, 5.278], [2.076, 5.134, 7.638], [9.358, 0.05, 8.489], [3.682, 5.298, 7.86], [0.218, 3.483, 5.084], [10.279, 6.094, 5.395], [7.656, 1.917, 5.158], [4.205, 5.685, 12.473], [0.352, 8.042, 12.484], [8.406, 8.228, 14.24], [1.638, 2.41, 14.526], [0.621, 7.326, 6.018], [2.835, 5.074, 11.758], [6.713, 3.013, 11.899], [5.536, 0.358, 9.789], [6.595, 9.86, 10.533], [2.228, 7.192, 5.807], [6.229, 5.238, 16.442], [4.264, 2.882, 5.968], [7.805, 0.562, 6.022], [8.265, 0.832, 7.568], [10.36, 1.418, 11.17], [8.148, 3.076, 9.641], [3.707, 5.32, 9.458], [6.435, 10.212, 6.018], [4.238, 3.925, 7.226], [0.633, 9.232, 11.406], [4.31, 6.599, 7.106], [1.4, 6.515, 9.95], [3.308, 7.849, 6.816], [2.277, 5.183, 10.243], [1.146, 7.732, 8.892], [9.971, 1.085, 9.605], [7.058, 3.302, 5.706], [7.583, 8.613, 10.163], [0.394, 8.788, 9.854], [5.545, 3.432, 5.089], [0.199, 7.421, 7.602], [5.091, 2.341, 18.048], [10.319, 7.956, 20.082], [3.075, 9.535, 16.22], [4.853, 4.177, 22.284], [0.971, 4.18, 23.759], [6.2, 9.455, 19.699], [3.832, 8.524, 14.578], [6.268, 5.932, 21.801], [3.739, 5.927, 21.996], [3.413, 0.676, 23.807], [8.533, 5.858, 18.38], [7.517, 2.426, 23.385], [3.979, 7.683, 18.09], [8.99, 5.927, 21.997], [7.518, 9.426, 23.385], [2.659, 2.97, 16.944], [7.305, 4.029, 16.66], [6.986, 0.547, 16.262], [8.662, 7.675, 23.808], [6.222, 4.18, 23.756], [6.266, 2.43, 21.799], [1.056, 2.395, 19.744], [2.268, 9.424, 23.386], [10.552, 9.564, 15.13], [10.202, 3.93, 19.994], [2.268, 5.926, 23.387], [4.854, 7.677, 22.286], [2.352, 0.767, 19.212], [2.277, 8.612, 18.488], [2.267, 2.426, 23.385], [0.972, 0.68, 23.758], [10.34, 2.212, 18.072], [10.105, 4.177, 22.285], [10.104, 7.678, 22.285], [0.971, 7.681, 23.761], [1.017, 2.431, 21.801], [4.817, 4.455, 13.405], [10.406, 0.678, 20.239], [9.183, 7.734, 18.462], [6.749, 5.891, 19.724], [3.74, 9.426, 21.997], [7.981, 8.841, 17.142], [6.758, 8.309, 15.6], [8.663, 0.676, 23.807], [10.586, 7.198, 16.932], [3.78, 4.219, 18.286], [4.888, 4.317, 16.146], [3.412, 7.674, 23.809], [3.739, 2.429, 21.996], [5.673, 9.122, 14.218], [8.989, 9.428, 21.996], [3.379, 3.25, 15.024], [3.414, 4.176, 23.81], [5.779, 5.849, 17.922], [10.103, 0.678, 22.283], [5.291, 0.735, 20.245], [6.312, 2.441, 19.703], [7.616, 4.043, 19.831], [4.853, 0.678, 22.284], [6.221, 0.681, 23.757], [1.019, 5.931, 21.802], [8.99, 2.428, 21.995], [6.221, 7.68, 23.76], [1.047, 9.595, 19.736], [1.018, 9.43, 21.801], [3.855, 6.977, 13.297], [7.774, 10.522, 19.251], [7.518, 5.926, 23.386], [6.268, 9.43, 21.802], [4.979, 7.594, 19.927], [5.14, 4.187, 20.002], [8.664, 4.176, 23.809], [9.049, 3.891, 18.347], [7.698, 2.205, 18.084], [4.891, 9.697, 18.147], [7.521, 7.774, 19.703], [0.599, 2.264, 16.126], [6.283, 2.242, 16.332], [4.287, 0.517, 10.786], [4.879, 7.728, 16.233], [10.091, 5.939, 14.102], [8.681, 0.408, 17.52], [7.99, 5.14, 11.243], [1.472, 0.661, 16.713], [6.879, 6.3, 15.435], [2.996, 0.739, 12.148], [3.48, 0.653, 17.492], [0.807, 5.889, 15.598], [2.29, 4.972, 15.017], [9.233, 7.288, 13.021], [4.265, 2.156, 12.981], [10.55, 4.318, 16.553], [1.091, 9.05, 16.393], [3.031, 5.966, 17.868], [1.909, 7.536, 15.29], [10.317, 9.586, 17.994], [4.496, 1.596, 15.779], [9.47, 1.586, 15.779], [6.463, 2.701, 14.442], [2.536, 3.639, 19.586]]}, "run_times": ["melt and quench of 2 cells with the learned potential PET-MAD, 64 runs (171 atoms): 4,089 to 6,558 s each on 4 vCPUs (AMD EPYC).", "r²SCAN relaxation, 128 runs (171 atoms): 105 to 1,025 s each on 16 vCPUs (AMD EPYC, Intel Xeon).", "HSE06 single point, 4 runs (171 atoms): 503 to 756 s each on 16 vCPUs (AMD EPYC)."]}